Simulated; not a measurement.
{"formula": "C10H22PPt", "space_group": "P-1", "property": "effective masses", "method": {"name": "r²SCAN+rVV10 without spin–orbit coupling or phonons, as the bare bands' conductivity masses, averaged over each edge's carriers at 300 K", "program": "The DFT code and BoltzTraP2 26.3.1"}, "notes": ["A carrier's mass is the harmonic mean over directions.", "The distance to the next band is the least at one k-point, among the states within 0.1 eV of the edge.", "A density-of-states mass gives the effective density of states at 300 K, and can lie under the conductivity mass where a band isn't parabolic.", "Values are capped at 50 mₑ. A heavier mass is only rough, and the interpolation's noise can make it far too light.", "Coordinates of k are in the reciprocal axes of the conventional cell.", "The remaining notes are on the crystal's structure and ground state.", "In a crystal of molecules, the gap in r²SCAN+rVV10 was typically 35 to 45% narrower than by G₀W₀ in our tests."], "caution": "Some of these results are doubtful; see the notes after them.", "values": {"electron_mass_mₑ": 6.8, "electron_masses_by_direction_mₑ": {"along [110]": 2.7, "at 14° from [1−11]": 19, "at 18° from [011]": 46}, "electron_density_of_states_mass_mₑ": 7.4, "effective_density_of_conduction_states_at_300_K_per_cm3": 5.1e+20, "conduction_bottom_at": "zone-boundary point k = (0.5, 0, −0.5)", "distance_to_the_next_conduction_band_eV": 0.54, "hole_mass_mₑ": 45, "hole_masses_by_direction_mₑ": {"at 11° from the normal to the ab plane": 23, "at 9° from a": "over 50", "at 15° from the normal to the ac plane": "over 50"}, "hole_density_of_states_mass_mₑ": 18, "effective_density_of_valence_states_at_300_K_per_cm3": 1.9e+21, "valence_top_at": "near k = (−0.32, 0.43, 0.03)", "distance_to_the_next_valence_band_eV": 0.0}, "structure": {"cell": {"a": 7.821, "b": 8.045, "c": 9.78, "alpha": 93.83, "beta": 95.75, "gamma": 109.31}, "sites": [["Pt", "2i", 0.1167, 0.1095, 0.4301], ["C", "2i", -0.0066, 0.3002, 0.8793], ["C", "2i", 0.0479, 0.3262, 0.7344], ["C", "2i", 0.1206, 0.6819, 0.3641], ["C", "2i", 0.243, 0.2282, 0.2641], ["C", "2i", 0.193, 0.5085, 0.733], ["C", "2i", 0.2361, 0.0063, 0.9001], ["C", "2i", 0.3486, 0.3159, 0.3927], ["C", "2i", 0.3116, 0.1105, 0.7812], ["C", "2i", 0.3925, 0.9994, 0.6916], ["C", "2i", 0.4614, 0.2853, 0.839], ["P", "2i", 0.1199, 0.1397, 0.6648], ["H", "2i", -0.0711, 0.3967, 0.9087], ["H", "2i", 0.1046, 0.8321, 0.1175], ["H", "2i", 0.0865, 0.6622, 0.4688], ["H", "2i", 0.1696, 0.5762, 0.3277], ["H", "2i", 0.1111, 0.3202, 0.9568], ["H", "2i", 0.1624, 0.2933, 0.2057], ["H", "2i", 0.1361, 0.8771, 0.861], ["H", "2i", 0.2304, 0.809, 0.368], ["H", "2i", 0.1318, 0.6101, 0.7555], ["H", "2i", 0.239, 0.5244, 0.6315], ["H", "2i", 0.1707, 0.0756, 0.9656], ["H", "2i", 0.2881, 0.875, 0.6465], ["H", "2i", 0.2913, 0.1422, 0.2002], ["H", "2i", 0.3499, 0.4466, 0.429], ["H", "2i", 0.3123, 0.534, 0.8095], ["H", "2i", 0.3484, -0.0146, 0.965], ["H", "2i", 0.4533, 0.0704, 0.6075], ["H", "2i", 0.4222, 0.7438, 0.1095], ["H", "2i", 0.4735, 0.2905, 0.4263], ["H", "2i", 0.4152, 0.3597, 0.916], ["H", "2i", 0.4985, 0.9685, 0.756], ["H", "2i", 0.4901, 0.6304, 0.242]], "relaxed_in": "r²SCAN+rVV10", "starting_structure": "a measured one from the Crystallography Open Database"}, "ground_state": {"method": "r²SCAN+rVV10", "program": "dft", "energy_above_hull_meV_per_atom": 97, "magnetic_order": "none"}, "notes_on_the_results": {"notes": ["Holes, whose edge lies at a point near k = (−0.32, 0.43, 0.03): 23.1 mₑ at 11° from the normal to the ab plane, 71 at 9° from a and 100 at 15° from the normal to the ac plane, with a harmonic mean of 44.8. Their density-of-states mass, with all bands and valleys, is 18.1 mₑ. At the edge's own wavevector, the next band lies 0.07 eV lower. Among the states within 0.1 eV of the edge, that vertical distance falls to zero.", "HSE06 puts the valence top at zone-boundary point k = (0.5, −0.5, 0), so the holes' masses may differ from these.", "The remaining notes are on the crystal's structure and ground state.", "Its volume ends 9% smaller than in the measured structure from which it began. The calculation leaves out thermal and zero-point expansion."], "on_the_method": {"known_error": "We have no test on crystals of molecules or on bands as narrow as its electrons' and holes', whose masses depend strongly on the functional, and whose real carriers often hop as small polarons."}}, "run_times": {"this_property": ["r²SCAN+rVV10 single point with band energies, 5 runs (68 atoms, 18 k-points): from 11 s (bands at 2 k-points) to 72 s (bands at 320 k-points) on 16 vCPUs (Intel Xeon), summing to 3.9 min.", "BoltzTraP2, band interpolation and Boltzmann transport (68 atoms, 5 bands, 326 irreducible k-points): 3 s on 4 vCPUs (AMD EPYC).", "Together these used 63 vCPU-minutes."]}}